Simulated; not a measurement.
{"formula": "HfMnRh2", "space_group": "P4/mmm", "property": "relaxed structure and formation energy", "method": {"name": "r²SCAN", "program": "dft", "known_error": "On magnetic metals in our tests, it missed measured formation enthalpies by 0.08 eV per atom and volumes by 2% on average. Its competing phases and elements may have used one too. Put on one zero, their energies agreed within 0.13 meV per atom in nine of ten, but about one magnetic run in fifty ended in another state."}, "notes": ["A learned potential took the relaxation's first steps, and DFT finished it. No distortion of lower symmetry was looked for, except any that an order of spins or orbitals brings, so the crystal may be unstable against one.", "The values with spin–orbit coupling rest on a further run, with no atom moved and the spins started along c. All the others leave it out.", "The hull is built from a list of measured and predicted phases of these elements, in the same method. Most of those were relaxed by a learned potential and then loosely by DFT, which in a few left the potential's cell as it was.", "In our tests the cohesive energies of 22 transition metals missed by 0.4 eV per atom on average, and a compound carries its elements' errors in proportion.", "The states at the Fermi level are averaged over about 0.1 eV.", "The formation energy is relative to hcp Hf, antiferromagnetic δ-Mn (lower in r²SCAN than its usual form) and fcc Rh.", "r²SCAN can give a metal moments that are too large, or that the real one lacks, and can choose the wrong order."], "values": {"formation_energy_eV_per_atom": -0.828, "energy_above_hull_meV_per_atom": 0, "cohesive_energy_eV_per_atom": 5.95, "band_gap_eV": 0.0, "states_at_fermi_level_per_eV_per_atom": 0.25, "unenhanced_sommerfeld_coefficient_mJ_per_K2_per_mol_of_atoms": 0.59, "density_g_per_cm3": 11.71, "volume_Å3_per_atom": 15.57, "magnetic_order": "ferromagnetic", "kind_of_order_is_decided_in_this_method": true, "net_moment_μB_per_formula_unit": 4.76, "formation_energy_with_spin_orbit_eV_per_atom": -0.83, "band_gap_with_spin_orbit_eV": 0.0, "states_at_fermi_level_with_spin_orbit_per_eV_per_atom": 0.25, "dimensions_of_bonding": 3, "is_polar": false, "nearest_neighbours_Å": {"Hf–Rh": 2.73, "Mn–Rh": 2.73}, "neighbours": {"Hf": "8 Rh at 2.73 Å, 4 Mn at 3.04 Å and 2 Hf at 3.36 Å", "Mn": "8 Rh at 2.73 Å and 4 Hf at 3.04 Å", "Rh": "4 Hf at 2.73 Å, 4 Mn at 2.73 Å and 4 Rh at 3.04 Å"}, "shortest_distances_of_other_pairs_Å": {"Mn–Mn": 3.36}, "lowest_mixture_of_other_formulas": [{"formula": "HfMn2Rh3", "space_group": "P-3m1", "share_of_atoms": 0.75, "formation_energy_eV_per_atom": -0.739, "structure_is_from": "our own calculations"}, {"formula": "HfRh", "space_group": "Cmcm", "share_of_atoms": 0.25, "formation_energy_eV_per_atom": -0.946, "structure_is_by_analogy": true}], "energy_above_that_mixture_meV_per_atom": -37}, "structure": {"cell": {"a": 4.306, "c": 3.359}, "sites": [["Hf", "1a", 0, 0, 0], ["Mn", "1c", 0.5, 0.5, 0], ["Rh", "2e", 0, 0.5, 0.5]], "relaxed_in": "r²SCAN", "before_relaxation": {"source": "a calculated one from the Open Quantum Materials Database", "space_group": "P4/mmm", "cell": {"a": 4.283, "c": 3.423}, "sites": [["Hf", "1a", 0, 0, 0], ["Mn", "1c", 0.5, 0.5, 0], ["Rh", "2e", 0, 0.5, 0.5]]}}, "notes_on_the_results": {"notes": ["Another structure of this formula, one from the Materials Project in space group Fm-3m, lies 1 meV per atom above the crystal, which counts as a tie, and has nearly the same volume.", "The relaxed crystal is itself among the listed phases, one from OQMD.", "Its electrons could fill whole bands, but these overlap the next by at least 1.85 eV."]}, "run_times": {"relaxation_and_ground_state": ["The learned potential PET-OMat, first guess at the structure, which DFT may not use (4 atoms): 11 s on 4 vCPUs (AMD EPYC).", "r²SCAN single point, 12 runs (spin-polarised): from 6 s (4 atoms, 144 k-points) to 23 s (8 atoms, 384 k-points, light settings) on 4 vCPUs (AMD EPYC), summing to 2.6 min.", "r²SCAN single point, 6 runs (spin-polarised): from 14 s (16 atoms, 200 k-points, light settings) to 74 s (16 atoms, 832 k-points) on 16 vCPUs (AMD EPYC), summing to 2.8 min.", "r²SCAN relaxation (4 atoms, 588 k-points, spin-polarised, 6 steps): 18 s on 4 vCPUs (AMD EPYC).", "r²SCAN relaxation, 6 runs (spin-polarised): from 20 s (4 atoms, 3,380 k-points, 5 steps) to 2.7 min (16 atoms, 832 k-points, 5 steps) on 16 vCPUs (AMD EPYC), summing to 5.1 min.", "r²SCAN single point (4 atoms, 686 k-points, spin-polarised, light settings): 17 s on 4 vCPUs (AMD EPYC).", "r²SCAN single point with band energies (4 atoms, 3,328 k-points, bands at 312 k-points, spin-polarised): 14 s on 16 vCPUs (AMD EPYC).", "r²SCAN single point with density of states (4 atoms, 2,662 k-points, spin-polarised): 19 s on 16 vCPUs (AMD EPYC).", "r²SCAN+SOC single point with density of states (4 atoms, 2,662 k-points): 91 s on 16 vCPUs (AMD EPYC).", "Together these used 2.9 vCPU-hours."]}}